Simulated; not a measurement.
{"material": "amorphous Zr₀.₆Tm₀.₄O₁.₅₄N₀.₁₇ on Si", "family": "amorphous insulators on silicon, germanium and other cubic channels", "design": {"channel": "Si", "host": "Zr", "guest": "Tm", "share": 0.4, "nitrogen": 0.1}, "what": "one periodic stack of amorphous Zr₀.₆Tm₀.₄O₁.₅₄N₀.₁₇ and Si(001), with two interfaces", "formula": "Tm16Zr24N8O76Si88", "method": "A stack is periodic, with two abrupt interfaces on Si(001), and has no native oxide, interlayer, hydrogen or fixed charge. The insulator has just enough extra anions to take the electrons of the faces' cut bonds. The insulator was melted and quenched between the faces by the learned potential PET-MAD, with every mass set to 25 u, under restraints that keep the channel whole, its back bonds free of anions, the anions apart and the film unpolarised. Then r²SCAN relaxed it for up to about eight steps at one k-point, with the channel's inner planes held, and lined up the two sides by the potentials at their atoms. The insulator's edges are medians over 6 cells of the glass alone, which PET-MAD quenched and r²SCAN relaxed. They are from PBE0 with 1/ε∞ of exact exchange, in one snapshot of PET-MAD's zero-point and 300 K vibrations. The channel's edges are HSE06's at r²SCAN's lattice, with the valence edge raised as spin–orbit coupling raises r²SCAN's. The code is our DFT code, but for the channel's lattice and spin–orbit shift and the glass's ε∞, which are VASP's.", "check_against_measurements": {"summary": "This method failed its check, against internal photoemission from one group on 12 channels and photoemission from seven groups on silicon. Between channels, a change in the insulator's conduction edge over the channel's valence edge was 0.68 eV off (root mean square), where 0.5 was allowed and predicting no change gives 0.70. A change of insulator was 0.69 eV off for electrons, against 0.64, and 0.87 for holes, against 0.92. Without silica, both were about twice as far off as predicting no change. Against internal photoemission, the conduction edges of insulators other than silica lay 0.5 eV too low on silicon, on average, and 0.5 eV too high on germanium. Barriers for holes were 0.7 eV too high on average, and Al₂O₃'s and HfO₂'s on silicon 0.9 to 2.3 eV too high. Nine of the alloy channels weren't compared, SiGe among them. The channel's gap, which the barrier for electrons subtracts, is unchecked, as are the density, the permittivity and the bonds.", "properties": {}}, "known_limit": "Where our DFT code holds a lanthanide's 4f shell in the core, it uses pslibrary's PAW files with an added f projector. That projector was set by agreement with VASP, so a repeat in VASP isn't wholly independent.", "caveats": ["The potential feels no long-range field, and it sets where the ions near the interface end up, and so the interface's dipole. Melting eight pairs again in r²SCAN moved their mean barriers by up to 0.7 eV, and the standard errors leave that out.", "A stack has a gap if r²SCAN gives it over 0.3 eV at its one k-point. The others are averaged in, and the mean is unsound if they are the majority.", "The learned potential treated Tm as Lu. DFT has Tm with its 4f shell in the core, so the edges leave out any 4f levels.", "By our own rule, a cell is partly crystallised if its cations' strongest Bragg peak is over half a perfect crystal's. Glassy ones have 0.15 to 0.4 of it, and some lie between.", "The hybrid's gaps of these glasses can miss those of real films by about 2 eV either way. Silica's is 9.9 eV against a measured 8.9 (Afanas'ev and Stesmans, 2000)."], "why_null": "On silicon, melts by this potential put the conduction edges of Al₂O₃, AlN and ZrO₂ 0.9 to 1.7 eV below those from internal photoemission, so such melts' barriers are left null where the cations are mostly Al or mostly Zr.", "against_photoemission": "This very pair wasn't compared. In the check's ZrO₂ on Si, the insulator's conduction edge over the channel's valence edge is 0.57 eV below the median of 3 series of measurements (whose values span 1.0 eV), and the barrier for holes is 0.30 eV above the median of 3 series of measurements (whose values span 0.6 eV). Nitrogen moves the valence edge, and this design may miss by another amount.", "this_stack": {"electron_barrier_ev": null, "hole_barrier_ev": null, "r2scan_gap_at_one_k_point_ev": 1.134}, "mean_of_all_stacks": {"electron_barrier_ev": null, "hole_barrier_ev": null, "percent_with_a_gap": 100.0}, "partly_crystallised": false, "strongest_bragg_peak_of_the_cations": 0.257, "mean_atom_of_the_channel_faces": {"bonds_to_insulator_anions": 2.062, "bonds_to_insulator_cations": 0.0, "bonds_along_the_face": 0.0, "share_with_under_four_bonds": 0.0}, "largest_force_left_ev_angstrom": 0.109, "quench_ps": 13.8, "structure_from_learned_potential": {"lattice_angstrom": [[10.88, 0.0, 0.0], [0.0, 10.88, 0.0], [0.0, 0.0, 29.94]], "sites_fractional": [["Si", 0.9566, 0.9708, 0.4631], ["Si", 0.2615, 0.2655, 0.4618], ["Si", 0.9739, 0.4831, 0.4569], ["Si", 0.2762, 0.7602, 0.454], ["Si", 0.4793, 0.9676, 0.4538], ["Si", 0.7716, 0.2757, 0.4484], ["Si", 0.4766, 0.4592, 0.4585], ["Si", 0.7475, 0.7585, 0.4502], ["Si", 0.1236, 0.3736, 0.4131], ["Si", 0.3688, 0.1231, 0.4141], ["Si", 0.1175, 0.8712, 0.4169], ["Si", 0.3801, 0.6146, 0.4105], ["Si", 0.6181, 0.3719, 0.4075], ["Si", 0.8774, 0.1196, 0.4103], ["Si", 0.6138, 0.8679, 0.4044], ["Si", 0.8715, 0.6225, 0.4092], ["Si", 0.0029, 0.249, 0.3651], ["Si", 0.2428, 0.999, 0.3674], ["Si", 0.9996, 0.7495, 0.3655], ["Si", 0.2462, 0.4976, 0.3652], ["Si", 0.4946, 0.2417, 0.3643], ["Si", 0.7468, 0.999, 0.3637], ["Si", 0.4938, 0.7405, 0.3616], ["Si", 0.7457, 0.4995, 0.3633], ["Si", 0.125, 0.125, 0.318], ["Si", 0.375, 0.375, 0.318], ["Si", 0.125, 0.625, 0.318], ["Si", 0.375, 0.875, 0.318], ["Si", 0.625, 0.125, 0.318], ["Si", 0.875, 0.375, 0.318], ["Si", 0.625, 0.625, 0.318], ["Si", 0.875, 0.875, 0.318], ["Si", 0.0, 0.0, 0.2725], ["Si", 0.25, 0.25, 0.2725], ["Si", 0.0, 0.5, 0.2725], ["Si", 0.25, 0.75, 0.2725], ["Si", 0.5, 0.0, 0.2725], ["Si", 0.75, 0.25, 0.2725], ["Si", 0.5, 0.5, 0.2725], ["Si", 0.75, 0.75, 0.2725], ["Si", 0.125, 0.375, 0.2271], ["Si", 0.375, 0.125, 0.2271], ["Si", 0.125, 0.875, 0.2271], ["Si", 0.375, 0.625, 0.2271], ["Si", 0.625, 0.375, 0.2271], ["Si", 0.875, 0.125, 0.2271], ["Si", 0.625, 0.875, 0.2271], ["Si", 0.875, 0.625, 0.2271], ["Si", 0.0, 0.25, 0.1817], ["Si", 0.25, 0.0, 0.1817], ["Si", 0.0, 0.75, 0.1817], ["Si", 0.25, 0.5, 0.1817], ["Si", 0.5, 0.25, 0.1817], ["Si", 0.75, 0.0, 0.1817], ["Si", 0.5, 0.75, 0.1817], ["Si", 0.75, 0.5, 0.1817], ["Si", 0.125, 0.125, 0.1363], ["Si", 0.375, 0.375, 0.1363], ["Si", 0.125, 0.625, 0.1363], ["Si", 0.375, 0.875, 0.1363], ["Si", 0.625, 0.125, 0.1363], ["Si", 0.875, 0.375, 0.1363], ["Si", 0.625, 0.625, 0.1363], ["Si", 0.875, 0.875, 0.1363], ["Si", 0.0058, 0.9949, 0.0913], ["Si", 0.2562, 0.2465, 0.0894], ["Si", 0.9978, 0.5039, 0.0911], ["Si", 0.2502, 0.749, 0.0877], ["Si", 0.5, 0.0046, 0.0869], ["Si", 0.7502, 0.2528, 0.0915], ["Si", 0.4986, 0.4979, 0.0883], ["Si", 0.7467, 0.7561, 0.0927], ["Si", 0.1232, 0.3733, 0.0485], ["Si", 0.3831, 0.1329, 0.0365], ["Si", 0.1228, 0.8723, 0.0413], ["Si", 0.3729, 0.6234, 0.0398], ["Si", 0.6248, 0.3678, 0.0439], ["Si", 0.8801, 0.1251, 0.0494], ["Si", 0.6304, 0.878, 0.0437], ["Si", 0.877, 0.6404, 0.0486], ["Si", 0.0206, 0.2308, 0.0029], ["Si", 0.2251, 0.0219, 0.9977], ["Si", 0.9686, 0.7743, 0.9953], ["Si", 0.2485, 0.477, 0.9984], ["Si", 0.4421, 0.2563, 0.9692], ["Si", 0.7772, 0.9918, 0.0012], ["Si", 0.5321, 0.7268, 0.9993], ["Si", 0.7375, 0.5259, 0.0087], ["O", 0.4404, 0.618, 0.5693], ["N", 0.8806, 0.8968, 0.9757], ["O", 0.5875, 0.387, 0.5853], ["O", 0.0122, 0.5414, 0.5038], ["Zr", 0.5531, 0.1291, 0.7566], ["O", 0.2113, 0.4411, 0.5752], ["Zr", 0.6302, 0.6201, 0.5509], ["Tm", 0.7798, 0.6784, 0.6415], ["O", 0.3993, 0.4004, 0.648], ["O", 0.7558, 0.848, 0.8769], ["O", 0.0653, 0.426, 0.8762], ["O", 0.1878, 0.6496, 0.6084], ["O", 0.738, 0.114, 0.5743], ["O", 0.4957, 0.6521, 0.7646], ["Zr", 0.1881, 0.8241, 0.823], ["O", 0.0363, 0.579, 0.7821], ["Zr", 0.6129, 0.4213, 0.6518], ["Zr", 0.7075, 0.1099, 0.6504], ["O", 0.7228, 0.2186, 0.497], ["O", 0.9609, 0.2736, 0.9538], ["O", 0.8292, 0.8816, 0.4672], ["O", 0.7857, 0.4936, 0.6775], ["O", 0.9555, 0.3861, 0.7252], ["Tm", 0.4629, 0.5225, 0.8208], ["Zr", 0.1625, 0.4817, 0.8132], ["O", 0.2859, 0.0491, 0.6564], ["O", 0.8672, 0.3772, 0.4706], ["Zr", 0.4934, 0.8274, 0.8884], ["Tm", 0.4065, 0.408, 0.5551], ["Zr", 0.2638, 0.1797, 0.7905], ["O", 0.7606, 0.2917, 0.6335], ["O", 0.9059, 0.7153, 0.702], ["O", 0.5857, 0.5995, 0.645], ["Zr", 0.0983, 0.0996, 0.6685], ["O", 0.9563, 0.35, 0.5828], ["O", 0.7717, 0.2769, 0.8952], ["Zr", 0.2843, 0.7327, 0.5611], ["O", 0.8211, 0.4656, 0.9671], ["O", 0.6666, 0.7689, 0.5884], ["Tm", 0.7435, 0.6913, 0.8321], ["Zr", 0.3013, 0.0499, 0.8892], ["O", 0.8384, 0.5502, 0.8767], ["N", 0.3699, 0.3641, 0.4822], ["O", 0.0546, 0.919, 0.6677], ["O", 0.256, 0.9732, 0.9479], ["O", 0.3376, 0.2165, 0.5889], ["O", 0.915, 0.0326, 0.8748], ["O", 0.7016, 0.063, 0.7167], ["Tm", 0.5583, 0.2057, 0.8724], ["N", 0.484, 0.9629, 0.7607], ["O", 0.0278, 0.812, 0.8528], ["O", 0.5923, 0.387, 0.8426], ["O", 0.1862, 0.2023, 0.5031], ["Zr", 0.7748, 0.4068, 0.8374], ["O", 0.3166, 0.8441, 0.874], ["Tm", 0.7666, 0.3274, 0.5611], ["O", 0.5733, 0.297, 0.9452], ["Zr", 0.2415, 0.3411, 0.9069], ["Zr", 0.7956, 0.989, 0.8189], ["N", 0.1774, 0.1893, 0.8717], ["O", 0.4351, 0.2027, 0.813], ["O", 0.1347, 0.3098, 0.7881], ["Zr", 0.97, 0.5264, 0.9263], ["O", 0.0228, 0.5192, 0.6463], ["O", 0.3963, 0.8639, 0.5869], ["O", 0.493, 0.7863, 0.9518], ["Zr", 0.408, 0.2044, 0.6575], ["O", 0.3749, 0.1671, 0.7277], ["O", 0.6698, 0.8114, 0.6848], ["O", 0.7876, 0.5375, 0.5764], ["O", 0.1609, 0.8783, 0.5641], ["N", 0.3786, 0.2032, 0.9204], ["N", 0.9935, 0.7029, 0.9441], ["O", 0.1387, 0.2985, 0.6521], ["O", 0.3167, 0.4758, 0.7703], ["O", 0.2368, 0.6882, 0.4989], ["O", 0.3511, 0.3819, 0.9741], ["O", 0.2047, 0.8123, 0.7533], ["O", 0.1285, 0.1367, 0.9869], ["Tm", 0.3128, 0.9585, 0.7231], ["O", 0.6681, 0.1207, 0.8143], ["Tm", 0.131, 0.2636, 0.5668], ["O", 0.4043, 0.7906, 0.6978], ["O", 0.9334, 0.1765, 0.6843], ["Tm", 0.0767, 0.7213, 0.6642], ["Tm", 0.0005, 0.5581, 0.5727], ["O", 0.5721, 0.2654, 0.69], ["Zr", 0.3156, 0.6558, 0.7443], ["N", 0.7405, 0.8377, 0.7809], ["Tm", 0.9777, 0.212, 0.7575], ["Zr", 0.7522, 0.2727, 0.9612], ["Zr", 0.2208, 0.4682, 0.6432], ["Tm", 0.8466, 0.9134, 0.713], ["O", 0.3745, 0.8685, 0.4717], ["O", 0.6343, 0.6195, 0.9872], ["O", 0.0921, 0.092, 0.599], ["Zr", 0.9282, 0.3594, 0.6582], ["O", 0.1572, 0.4842, 0.9539], ["O", 0.2667, 0.6567, 0.8157], ["O", 0.2164, 0.5956, 0.693], ["O", 0.9353, 0.0131, 0.517], ["O", 0.7223, 0.0905, 0.9647], ["O", 0.2442, 0.0064, 0.8153], ["Zr", 0.7338, 0.0426, 0.5168], ["Tm", 0.2871, 0.0211, 0.5841], ["Zr", 0.5792, 0.8101, 0.7439], ["O", 0.3159, 0.4425, 0.8612], ["O", 0.8267, 0.9726, 0.6409], ["Zr", 0.8891, 0.5531, 0.7407], ["O", 0.5637, 0.0027, 0.4977], ["N", 0.7596, 0.5322, 0.7866], ["Zr", 0.9184, 0.8644, 0.9059], ["O", 0.5302, 0.0743, 0.6368], ["O", 0.9138, 0.025, 0.7707], ["O", 0.4981, 0.0087, 0.8806], ["O", 0.1477, 0.1054, 0.7356], ["O", 0.6913, 0.7047, 0.4959], ["Tm", 0.515, 0.7838, 0.6351], ["O", 0.9494, 0.7359, 0.6055], ["Tm", 0.9785, 0.9283, 0.5885], ["O", 0.5558, 0.6821, 0.8533], ["O", 0.8947, 0.275, 0.818], ["O", 0.5524, 0.4957, 0.5041], ["Tm", 0.9779, 0.2162, 0.8796]]}, "structure_after_r2scan": {"lattice_angstrom": [[10.88, 0.0, 0.0], [0.0, 10.88, 0.0], [0.0, 0.0, 29.94]], "sites_fractional": [["Si", 0.9523, 0.9712, 0.4628], ["Si", 0.2663, 0.2665, 0.4606], ["Si", 0.9735, 0.4827, 0.4562], ["Si", 0.274, 0.7649, 0.4529], ["Si", 0.4791, 0.9698, 0.4527], ["Si", 0.7717, 0.2747, 0.4476], ["Si", 0.4884, 0.4594, 0.4585], ["Si", 0.741, 0.7601, 0.4515], ["Si", 0.1241, 0.3745, 0.4135], ["Si", 0.3697, 0.1241, 0.4131], ["Si", 0.1157, 0.8731, 0.4158], ["Si", 0.3832, 0.6164, 0.4124], ["Si", 0.6212, 0.3719, 0.4059], ["Si", 0.8775, 0.1196, 0.4098], ["Si", 0.6138, 0.8692, 0.404], ["Si", 0.8685, 0.6245, 0.4107], ["Si", 0.0041, 0.25, 0.3648], ["Si", 0.2434, 0.9995, 0.3665], ["Si", 0.9974, 0.7489, 0.3654], ["Si", 0.2488, 0.4991, 0.3657], ["Si", 0.4953, 0.2423, 0.3636], ["Si", 0.747, 0.999, 0.3632], ["Si", 0.4933, 0.7404, 0.3615], ["Si", 0.7476, 0.5011, 0.3629], ["Si", 0.125, 0.125, 0.318], ["Si", 0.375, 0.375, 0.318], ["Si", 0.125, 0.625, 0.318], ["Si", 0.375, 0.875, 0.318], ["Si", 0.625, 0.125, 0.318], ["Si", 0.875, 0.375, 0.318], ["Si", 0.625, 0.625, 0.318], ["Si", 0.875, 0.875, 0.318], ["Si", 0.0, 0.0, 0.2725], ["Si", 0.25, 0.25, 0.2725], ["Si", 0.0, 0.5, 0.2725], ["Si", 0.25, 0.75, 0.2725], ["Si", 0.5, 0.0, 0.2725], ["Si", 0.75, 0.25, 0.2725], ["Si", 0.5, 0.5, 0.2725], ["Si", 0.75, 0.75, 0.2725], ["Si", 0.125, 0.375, 0.2271], ["Si", 0.375, 0.125, 0.2271], ["Si", 0.125, 0.875, 0.2271], ["Si", 0.375, 0.625, 0.2271], ["Si", 0.625, 0.375, 0.2271], ["Si", 0.875, 0.125, 0.2271], ["Si", 0.625, 0.875, 0.2271], ["Si", 0.875, 0.625, 0.2271], ["Si", 0.0, 0.25, 0.1817], ["Si", 0.25, 0.0, 0.1817], ["Si", 0.0, 0.75, 0.1817], ["Si", 0.25, 0.5, 0.1817], ["Si", 0.5, 0.25, 0.1817], ["Si", 0.75, 0.0, 0.1817], ["Si", 0.5, 0.75, 0.1817], ["Si", 0.75, 0.5, 0.1817], ["Si", 0.125, 0.125, 0.1363], ["Si", 0.375, 0.375, 0.1363], ["Si", 0.125, 0.625, 0.1363], ["Si", 0.375, 0.875, 0.1363], ["Si", 0.625, 0.125, 0.1363], ["Si", 0.875, 0.375, 0.1363], ["Si", 0.625, 0.625, 0.1363], ["Si", 0.875, 0.875, 0.1363], ["Si", 0.0057, 0.9956, 0.0909], ["Si", 0.2565, 0.2454, 0.0895], ["Si", 0.9987, 0.5031, 0.0913], ["Si", 0.2507, 0.7489, 0.0882], ["Si", 0.5007, 0.0037, 0.0867], ["Si", 0.7488, 0.2544, 0.0917], ["Si", 0.4994, 0.4974, 0.0886], ["Si", 0.7466, 0.7562, 0.0924], ["Si", 0.1237, 0.3725, 0.0485], ["Si", 0.3819, 0.1309, 0.0362], ["Si", 0.1232, 0.87, 0.0412], ["Si", 0.3733, 0.6229, 0.0403], ["Si", 0.6215, 0.3659, 0.0435], ["Si", 0.8776, 0.1265, 0.0493], ["Si", 0.63, 0.8774, 0.0426], ["Si", 0.8768, 0.6379, 0.0487], ["Si", 0.0211, 0.2303, 0.0028], ["Si", 0.2246, 0.0206, 0.9978], ["Si", 0.9695, 0.771, 0.9961], ["Si", 0.2516, 0.4755, 0.9991], ["Si", 0.4441, 0.2558, 0.9705], ["Si", 0.7788, 0.9909, 0.0007], ["Si", 0.5313, 0.7242, 0.999], ["Si", 0.7359, 0.5244, 0.0096], ["O", 0.4273, 0.6053, 0.5608], ["N", 0.8836, 0.8949, 0.9765], ["O", 0.5812, 0.3872, 0.5854], ["O", 0.0142, 0.5379, 0.5033], ["Zr", 0.5552, 0.1186, 0.7596], ["O", 0.2144, 0.4336, 0.574], ["Zr", 0.6169, 0.6277, 0.5531], ["Tm", 0.7742, 0.6847, 0.6409], ["O", 0.3941, 0.3978, 0.6504], ["O", 0.7648, 0.8499, 0.8772], ["O", 0.069, 0.4254, 0.8762], ["O", 0.183, 0.6442, 0.6066], ["O", 0.7345, 0.1162, 0.5745], ["O", 0.4969, 0.6452, 0.7615], ["Zr", 0.1822, 0.8247, 0.8198], ["O", 0.0344, 0.576, 0.7808], ["Zr", 0.6063, 0.4312, 0.6496], ["Zr", 0.7115, 0.1175, 0.6509], ["O", 0.7197, 0.2187, 0.4959], ["O", 0.9642, 0.2754, 0.9535], ["O", 0.8264, 0.8808, 0.4694], ["O", 0.777, 0.5013, 0.6768], ["O", 0.9448, 0.3869, 0.7237], ["Tm", 0.4666, 0.5207, 0.8191], ["Zr", 0.1631, 0.4839, 0.813], ["O", 0.2851, 0.0474, 0.6554], ["O", 0.8673, 0.376, 0.4703], ["Zr", 0.483, 0.824, 0.8878], ["Tm", 0.4052, 0.3992, 0.5524], ["Zr", 0.264, 0.1833, 0.7902], ["O", 0.7592, 0.3004, 0.6308], ["O", 0.9071, 0.7165, 0.7014], ["O", 0.5813, 0.6093, 0.6359], ["Zr", 0.0976, 0.1038, 0.6671], ["O", 0.9496, 0.3566, 0.5796], ["O", 0.7731, 0.2746, 0.8954], ["Zr", 0.2813, 0.7289, 0.5602], ["O", 0.8195, 0.4626, 0.968], ["O", 0.6633, 0.7843, 0.587], ["Tm", 0.7483, 0.6903, 0.835], ["Zr", 0.3018, 0.0522, 0.889], ["O", 0.8408, 0.5434, 0.8772], ["N", 0.3757, 0.3661, 0.479], ["O", 0.0485, 0.9239, 0.6674], ["O", 0.2539, 0.9739, 0.9472], ["O", 0.3464, 0.2123, 0.5897], ["O", 0.9254, 0.0329, 0.8748], ["O", 0.7041, 0.068, 0.7178], ["Tm", 0.5618, 0.201, 0.8735], ["N", 0.4864, 0.9541, 0.763], ["O", 0.0246, 0.8075, 0.8512], ["O", 0.5926, 0.3818, 0.8418], ["O", 0.1981, 0.2034, 0.5039], ["Zr", 0.7743, 0.4038, 0.8369], ["O", 0.3079, 0.848, 0.8717], ["Tm", 0.7587, 0.3379, 0.5576], ["O", 0.5748, 0.2912, 0.945], ["Zr", 0.2461, 0.3442, 0.9066], ["Zr", 0.8037, 0.9867, 0.8198], ["N", 0.1831, 0.1918, 0.8684], ["O", 0.4352, 0.1957, 0.8147], ["O", 0.1336, 0.3141, 0.7869], ["Zr", 0.9711, 0.5243, 0.9276], ["O", 0.0184, 0.5212, 0.6453], ["O", 0.3928, 0.8626, 0.5843], ["O", 0.4873, 0.7791, 0.951], ["Zr", 0.4123, 0.199, 0.6564], ["O", 0.383, 0.1623, 0.7282], ["O", 0.6751, 0.813, 0.6869], ["O", 0.781, 0.5443, 0.5744], ["O", 0.1536, 0.8742, 0.5669], ["N", 0.3774, 0.203, 0.9218], ["N", 0.9931, 0.7001, 0.9444], ["O", 0.128, 0.3001, 0.6488], ["O", 0.3178, 0.4761, 0.7699], ["O", 0.2266, 0.699, 0.498], ["O", 0.3566, 0.3841, 0.9744], ["O", 0.2006, 0.8088, 0.7499], ["O", 0.1252, 0.1323, 0.9869], ["Tm", 0.3117, 0.9593, 0.7245], ["O", 0.6716, 0.1144, 0.8168], ["Tm", 0.1201, 0.2666, 0.5648], ["O", 0.408, 0.7964, 0.6968], ["O", 0.9279, 0.1767, 0.6821], ["Tm", 0.0772, 0.7244, 0.6633], ["Tm", 0.9902, 0.563, 0.5717], ["O", 0.5754, 0.261, 0.683], ["Zr", 0.3164, 0.6555, 0.7419], ["N", 0.7463, 0.8352, 0.7818], ["Tm", 0.9768, 0.215, 0.7563], ["Zr", 0.7547, 0.2702, 0.961], ["Zr", 0.2185, 0.4673, 0.6412], ["Tm", 0.8503, 0.9161, 0.7127], ["O", 0.3725, 0.8728, 0.4708], ["O", 0.6347, 0.6183, 0.9867], ["O", 0.0903, 0.0939, 0.5974], ["Zr", 0.9237, 0.3625, 0.6565], ["O", 0.161, 0.4834, 0.9542], ["O", 0.266, 0.6592, 0.8134], ["O", 0.2173, 0.596, 0.6909], ["O", 0.9348, 0.0179, 0.5165], ["O", 0.7259, 0.0871, 0.9628], ["O", 0.2428, 0.0051, 0.8079], ["Zr", 0.7296, 0.0434, 0.5171], ["Tm", 0.2815, 0.0211, 0.5808], ["Zr", 0.5842, 0.8042, 0.7457], ["O", 0.319, 0.4463, 0.8608], ["O", 0.8212, 0.973, 0.6412], ["Zr", 0.8846, 0.5554, 0.7401], ["O", 0.5595, 0.008, 0.4972], ["N", 0.7566, 0.5322, 0.7871], ["Zr", 0.9248, 0.8663, 0.9071], ["O", 0.5358, 0.0501, 0.6403], ["O", 0.9181, 0.0253, 0.7706], ["O", 0.4963, 0.0046, 0.8817], ["O", 0.148, 0.1166, 0.7329], ["O", 0.6744, 0.7116, 0.4962], ["Tm", 0.5257, 0.8391, 0.6359], ["O", 0.9452, 0.7396, 0.6055], ["Tm", 0.9721, 0.9315, 0.5884], ["O", 0.5555, 0.6848, 0.8516], ["O", 0.8937, 0.2723, 0.8177], ["O", 0.5699, 0.4832, 0.5043], ["Tm", 0.9815, 0.2187, 0.8794]]}, "definitions": "The barrier for holes is the channel's valence edge less the insulator's, and that for electrons is the insulator's conduction edge less the channel's. By our own rule, the glass's valence edge passes over one filled level for every 20 anions, which in oxides usually puts it 0.2 to 0.7 eV under the highest, and with nitrogen can put it further. Its conduction edge passes over up to as many empty levels that are spread over fewer than ten atoms.", "run_times": ["r²SCAN and HSE06 on the channel's crystal in our DFT code (8 atoms): 26 s on 16 vCPUs (Intel Xeon).", "melt, quench and vibrations of the glass with PET-MAD, 6 runs (95 atoms): 1,301 to 2,140 s each on 4 vCPUs (AMD EPYC, Intel Xeon).", "r²SCAN relaxation of the glass in our DFT code, 6 runs (95 atoms): 173 to 397 s each on 16 vCPUs (AMD EPYC, Intel Xeon).", "levels of the glass in our DFT code, once with HSE06 and twice with dielectric-dependent PBE0, 6 runs (95 atoms): 188 to 353 s each on 16 vCPUs (AMD EPYC, Intel Xeon).", "melt and quench of the insulator on the channel with PET-MAD, 10 runs (212 atoms): 607 to 1,398 s each on 16 vCPUs (AMD EPYC, Intel Xeon).", "r²SCAN relaxation of the stack in our DFT code, 10 runs (212 atoms): 144 to 315 s each on 16 vCPUs (AMD EPYC, Intel Xeon)."]}